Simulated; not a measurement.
{"formula": "PtGeAs", "space_group": "Pbca", "property": "spin–orbit splittings at the band edges", "method": {"name": "r²SCAN with spin–orbit coupling", "program": "dft", "known_error": "In our tests on 11 semiconductors with no atom heavier than tellurium, r²SCAN's split-off energies were typically 5% under the measured ones (in Carrier and Wei, arXiv:cond-mat/0403409), while its gaps are usually too narrow, and its spin splittings have had only one test against measurement (Sakano et al., arXiv:1205.3005)."}, "notes": ["The bands, and so the gap, were made self-consistent with spin–orbit coupling, with no atom moved.", "The crystal has an inversion, which with time reversal keeps every level twofold, so no band's spins are split.", "Coordinates of k are in the reciprocal axes of the conventional cell."], "caution": "The crystal's structure or ground state is in some doubt; see the notes after the results.", "values": {"r²SCAN_gap_without_the_coupling_eV": 0.15, "r²SCAN_gap_with_the_coupling_eV": 0.15, "valence_top_at": "Γ", "conduction_bottom_at": "near k = (0, 0, 0.25)", "valence_spin_splitting_meV": 0, "valence_spin_splitting_coefficient_α_eV_Å": 0, "conduction_spin_splitting_meV": 0, "conduction_spin_splitting_coefficient_α_eV_Å": 0}, "structure": {"cell": {"a": 6.209, "b": 6.229, "c": 11.161}, "sites": [["Pt", "8c", 0.004, 0.1143, 0.1171], ["Ge", "8c", 0.137, 0.2464, 0.4207], ["As", "8c", 0.1187, 0.0041, 0.6734]], "relaxed_in": "r²SCAN", "starting_structure": "a guess, made by putting other elements into another crystal's structure, and relaxing or resizing it with learned potentials"}, "ground_state": {"method": "r²SCAN", "program": "dft", "energy_above_hull_meV_per_atom": 0, "magnetic_order": "none"}, "notes_on_the_results": {"notes": ["Without the coupling, neither edge is a threefold level that lies clear of the other bands, so no split-off energy is given.", "The remaining notes are on the crystal's structure and ground state.", "The ground state's band edges weren't searched for again with spin–orbit coupling, so its gap with that may be too wide.", "In r²SCAN, a gap as narrow as this crystal's is often half the real one, or less."]}, "run_times": {"this_property": ["r²SCAN+SOC single point with band energies (24 atoms, 36 k-points, with a search for the band edges over many further k-points): 30 s on 16 vCPUs (AMD EPYC)."]}}